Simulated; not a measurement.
{"formula": "LaGaOS2", "space_group": "Pca2_1", "property": "relaxed structure and formation energy", "method": {"name": "r²SCAN", "program": "dft", "known_error": "On compounds other than oxides and halides in our tests, it missed measured formation enthalpies by 0.06 eV per atom and volumes by 1.6% on average. Its competing phases and elements may have used any of our builds. Put on one zero, their energies agreed within 0.13 meV per atom in nine of ten, but about one magnetic run in fifty ended in another state."}, "notes": ["A learned potential took the relaxation's first steps, and DFT finished it. No distortion of lower symmetry was looked for, except any that an order of spins or orbitals brings, so the crystal may be unstable against one.", "The hull is built from a list of measured and predicted phases of these elements, in the same method. Most of those were relaxed by a learned potential and then loosely by DFT, which in a few left the potential's cell as it was.", "A label such as S1 counts that element's sites, in the structure's order.", "The gap in r²SCAN is typically 20 to 30% too narrow, by our tests."], "values": {"formation_energy_eV_per_atom": -2.168, "energy_above_hull_meV_per_atom": 0, "cohesive_energy_eV_per_atom": 5.27, "band_gap_eV": 2.88, "gap_is_direct": true, "least_direct_gap_eV": 2.88, "density_g_per_cm3": 4.75, "volume_Å3_per_atom": 20.19, "magnetic_order": "none", "dimensions_of_bonding": 3, "is_polar": true, "nearest_neighbours_Å": {"Ga–S": 2.17, "La–O": 2.39}, "neighbours": {"La": "4 O (2 at 2.39 and 2 at 2.41 Å) and 4 S (2 at 3.24, 1 at 3.27 and 1 at 3.33 Å) [1 more S at 3.72 Å]", "Ga": "4 S at 2.17 to 2.33 Å [GaS₄, with angles of 98 to 136°]", "O": "4 La (2 at 2.39 and 2 at 2.41 Å)", "S1": "1 Ga at 2.17 Å and 4 La (2 at 3.24, 1 at 3.27 and 1 at 3.33 Å)", "S2": "3 Ga (1 at 2.30, 1 at 2.32 and 1 at 2.33 Å)"}, "shortest_distances_of_other_pairs_Å": {"Ga–Ga": 3.57, "La–La": 3.79}, "lowest_mixture_of_other_formulas": [{"formula": "Ga2S3", "space_group": "Cc", "share_of_atoms": 0.5, "formation_energy_eV_per_atom": -0.813, "structure_is_from": "the Materials Project"}, {"formula": "La2O2S", "space_group": "P-3m1", "share_of_atoms": 0.5, "formation_energy_eV_per_atom": -3.46, "structure_is_from": "the Materials Project"}], "energy_above_that_mixture_meV_per_atom": -32}, "measured": ["Measured on LaGaS2O (Pbcm): band gap 3.0 eV (diffuse reflectance)."], "structure": {"cell": {"a": 5.909, "b": 11.695, "c": 5.845}, "sites": [["La", "4a", 0.0011, 0.103, 0], ["Ga", "4a", 0.0758, 0.4009, 0.4155], ["O", "4a", 0.2495, 0.9991, 0.2479], ["S", "4a", 0.0091, 0.7745, 0.0024], ["S", "4a", 0.048, 0.4197, 0.0204]], "relaxed_in": "r²SCAN", "before_relaxation": {"source": "a guess, made by putting other elements into another crystal's structure, and relaxing or resizing it with learned potentials", "space_group": "Pca2_1", "cell": {"a": 5.908, "b": 11.715, "c": 5.836}, "sites": [["La", "4a", 0.0006, 0.1025, 0], ["Ga", "4a", 0.0749, 0.4004, 0.417], ["O", "4a", 0.2494, 0.9992, 0.2481], ["S", "4a", 0.0114, 0.7746, 0.0031], ["S", "4a", 0.0487, 0.4202, 0.0214]]}}, "notes_on_the_results": {"notes": ["Through its 4 O and 4 S, La shares faces with 4 La, edges with 4 La, and corners with 4 La and 4 Ga. Through its 4 S, Ga shares corners with 4 La and 6 Ga (Ga–S–Ga 101 to 112°).", "The formation energy is relative to double hcp La, α-Ga, O₂ molecules and orthorhombic S₈.", "Learned potentials relaxed some other structures of this formula and put them higher, and DFT didn't calculate them, so one may still be lower. The nearest is in space group Pbcm, and is estimated to lie about 20 meV per atom higher.", "The relaxed crystal is itself among the listed phases, one built by analogy with a form of LaGaOSe₂.", "No moments survive from a start with parallel spins.", "The band gap is direct, at Γ."]}, "run_times": {"relaxation_and_ground_state": ["The learned potential PET-MAD, first guess at the structure, which DFT may not use (20 atoms): 13 s on 4 vCPUs (AMD EPYC).", "r²SCAN single point, 2 runs (20 atoms): 56 s (24 k-points, spin-polarised) and 89 s (100 k-points) on 4 vCPUs (AMD EPYC).", "r²SCAN relaxation (20 atoms, 24 k-points, 5 steps): 18 s on 16 vCPUs (AMD EPYC).", "r²SCAN single point with band energies (20 atoms, 24 k-points, bands at 56 k-points): 25 s on 16 vCPUs (AMD EPYC).", "r²SCAN single point with band energies (20 atoms, 24 k-points, bands at 4 k-points): 46 s on 4 vCPUs (AMD EPYC).", "Together these used 25 vCPU-minutes."]}}